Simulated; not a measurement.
{"formula": "Ga5As3S3", "space_group": "Pmm2", "property": "Seebeck coefficient against doping and temperature", "of": {"carriers": "holes"}, "method": {"name": "Boltzmann equation at a constant relaxation time, on r²SCAN's bands with spin–orbit coupling", "program": "The DFT code and BoltzTraP2 26.3.1", "known_error": "In our only tests with gaps over 1 eV in r²SCAN, on three oxides and TiCoSb, whose gaps reach 2.2 eV, it fell short of all 14 measured coefficients, typically by a third. Our checks add no k-points between the lines that a note describes, so a value can occasionally be off by several times what they show, above all where many bands cross near an edge, as in a supercell."}, "notes": ["Each mass is that of one parabolic band with as many holes and the same conductivity or Seebeck coefficient.", "While one sign of carrier conducts, the coefficient depends on how the relaxation time changes with energy, and not on its length. The second set of values has scattering in proportion to the density of states, which in doped crystals missed measurements by more, nearly always falling short, and sometimes had the wrong sign.", "The highest power factor is sought among the dopings of 10¹⁷ to 10²¹ per cm³ that give the coefficient the carriers' own sign, and leave the Fermi level within 0.5 eV of the gap.", "Doping only moves the Fermi level in the static crystal's bands, which is crude at 10²¹ per cm³. Phonon drag and polarons are left out, and whether the crystal can be so doped or so heated isn't calculated.", "The remaining notes are on the crystal's structure and ground state.", "The gap in r²SCAN is typically 20 to 30% too narrow, by our tests."], "caution": "Some of these results are doubtful; see the notes after them.", "values": {"net_doping_per_cm3": [1e+18, 1e+19, 1e+20, 1e+21], "seebeck_coefficient_microvolt_per_K": {"300 K": [442, 244, 64, 29], "600 K": [505, 307, 118, 51], "900 K": [554, 357, 170, 75]}, "seebeck_coefficient_with_scattering_by_density_of_states_microvolt_per_K": {"300 K": [433, 234, 50, -45], "600 K": [484, 285, 86, -59], "900 K": [516, 318, 120, -40]}, "seebeck_coefficient_by_axis_microvolt_per_K": {"a": {"300 K": [442, 244, 65, 27], "600 K": [505, 308, 120, 46], "900 K": [555, 358, 170, 67]}, "b": {"300 K": [null, null, 167, 48], "600 K": [null, null, 284, 159], "900 K": [768, 588, 391, null]}, "c": {"300 K": [440, 242, 61, 46], "600 K": [499, 300, 107, 71], "900 K": [545, 348, 159, 103]}}, "conductivity_over_relaxation_time_1e18_per_ohm_m_s": {"300 K": [0.097, 0.96, 8.4, 27], "600 K": [0.085, 0.84, 7.4, 26], "900 K": [0.069, 0.68, 5.9, 26]}, "conductivity_over_relaxation_time_by_axis_1e18_per_ohm_m_s": {"a": {"300 K": [0.25, 2.4, 21, 71], "600 K": [0.22, 2.1, 19, 69], "900 K": [0.18, 1.7, 15, 66]}, "b": {"300 K": [null, null, 0.031, 1.2], "600 K": [null, null, 0.06, 1.4], "900 K": [0.00077, 0.0078, 0.098, null]}, "c": {"300 K": [0.045, 0.44, 3.8, 7.3], "600 K": [0.038, 0.38, 3.2, 8.7], "900 K": [0.03, 0.29, 2.5, 9.6]}}, "undoped_seebeck_coefficient_microvolt_per_K": {"600 K": -247, "900 K": -199}, "undoped_seebeck_coefficient_with_scattering_by_density_of_states_microvolt_per_K": {"600 K": -883, "900 K": -544}, "undoped_seebeck_coefficient_by_axis_microvolt_per_K": {"a": {"600 K": 164, "900 K": 64}, "b": {"600 K": -1200, "900 K": -849}, "c": {"600 K": -628, "900 K": -466}}, "undoped_conductivity_over_relaxation_time_1e18_per_ohm_m_s": {"600 K": 1.5e-05, "900 K": 0.0017}, "undoped_conductivity_over_relaxation_time_by_axis_1e18_per_ohm_m_s": {"a": {"600 K": 2.7e-05, "900 K": 0.0031}, "b": {"600 K": 7.3e-06, "900 K": 0.00076}, "c": {"600 K": 1.1e-05, "900 K": 0.0012}}, "undoped_carriers_of_each_sign_per_cm3": {"600 K": 68000000000000.0, "900 K": 9300000000000000.0}, "fermi_level_below_the_valence_band_top_eV": {"300 K": [-0.08, -0.01, 0.1, 0.37], "600 K": [-0.2, -0.08, 0.08, 0.36], "900 K": [-0.35, -0.17, 0.04, 0.34]}, "conductivity_mass_in_electron_masses": {"300 K": [0.29, 0.29, 0.33, 1.1], "600 K": [0.33, 0.33, 0.38, 1.1], "900 K": [0.41, 0.41, 0.47, 1.1]}, "seebeck_mass_in_electron_masses": {"300 K": [0.67, 0.64, 0.47, 0.98], "600 K": [0.55, 0.54, 0.48, 0.86], "900 K": [0.54, 0.53, 0.53, 0.87]}, "highest_power_factor_over_relaxation_time_1e10_W_per_m_K2_s": {"300 K": 6.5, "600 K": 12, "900 K": 17}, "doping_at_that_power_factor_per_cm3": {"300 K": 2e+19, "600 K": 5e+19, "900 K": 1e+20}, "seebeck_coefficient_at_that_power_factor_microvolt_per_K": {"300 K": 172, "600 K": 174, "900 K": 170}, "gap_of_these_bands_eV": 1.29}, "structure": {"cell": {"a": 3.884, "b": 11.606, "c": 5.577}, "sites": [["Ga", "1a", 0, 0, 0], ["Ga", "2g", 0, 0.3454, 0.0274], ["Ga", "2h", 0.5, 0.1748, 0.5042], ["As", "1c", 0.5, 0, 0.2597], ["As", "2g", 0, 0.1767, 0.7627], ["S", "1b", 0, 0.5, 0.7964], ["S", "2h", 0.5, 0.3401, 0.2738]], "relaxed_in": "r²SCAN", "starting_structure": "a calculated one, made by putting other elements into a structure from the Materials Project or the Crystallography Open Database and relaxing it with the learned potential PET-OMat"}, "ground_state": {"method": "r²SCAN", "program": "dft", "energy_above_hull_meV_per_atom": 20, "magnetic_order": "none"}, "notes_on_the_results": {"notes": ["The bands have a gap of 1.29 eV, against a gap of 1.30 eV without spin–orbit coupling.", "Within 0.3 eV of their top, the valence bands have maxima at Γ (one valley).", "The sums count the calculated bands' states within 1.2 eV of the band edges, with BoltzTraP2's limit on the Fermi function's argument (fd._FD_XMAX) set to 60. For the second set, our script finds the mean squared velocity at each energy in bins of 0.005 meV, on up to eight randomly shifted k-meshes.", "BoltzTraP2 interpolated the bands from 767 k-points that symmetry leaves distinct, and misses further points near the edges by about 1 meV. The crystal's lattice planes lie up to 11.6 Å apart, so each k-point near a band edge was put on a line of 16 across the zone, at right angles to those planes. As a check, the sums were repeated with lines of half as many, and with a Fourier series that is smoother from one line to the next, each time with other random shifts. That changes the given tables of Seebeck coefficients and conductivities by 5% or less, with a coefficient's size taken as at least 86 μV/K and at most 500. Any that it changes by over 5%, or doesn't give, is null, as is an axis's coefficient wherever its conductivity is. So is any mass or power factor that rests on one, or itself changes by over 10%, or whose best doping isn't settled.", "The undoped values hang on the gap, and the coefficient above all on the assumption that electrons and holes have the same relaxation time. At 600 and 900 K they hold only for a perfect crystal, since a real one's defects can outnumber so few carriers. At 300 K so few carriers cross the gap that they aren't given.", "The values without an axis are for grains of all orientations side by side. It can conduct under 5% as well along b as it does at best, so the coefficient there is of little use, and a few carriers of the other sign can set it."]}, "run_times": {"this_property": ["r²SCAN+SOC single point with band energies, 4 runs (11 atoms, 32 k-points): from 18 s (bands at 42 k-points) to 1.7 min (bands at 170 k-points) on 16 vCPUs, summing to 3.5 min.", "r²SCAN+SOC single point with band energies, 2 runs (11 atoms, 32 k-points): 1.9 min (bands at 204 k-points) and 2.8 min (bands at 203 k-points) on 16 vCPUs (Intel Xeon).", "BoltzTraP2, band interpolation and Boltzmann transport, 3 runs (11 atoms, 16 bands): from 36 s to 48 s (both of those: 767 irreducible k-points) on 4 vCPUs (AMD EPYC), summing to 2.2 min.", "BoltzTraP2, band interpolation and search for valleys (11 atoms, 16 bands, 366 irreducible k-points): 11 s on 4 vCPUs (AMD EPYC).", "Together these used 2.3 vCPU-hours."]}}